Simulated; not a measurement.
{"formula": "NbMnAs2", "space_group": "Pnma", "property": "magnetic ground state among collinear orders", "method": {"name": "r²SCAN", "program": "dft", "known_error": "On metals of V to Ni other than oxides and halides in our tests, it told rightly whether a magnet has a net moment or is an antiferromagnet in 82 of 96, made strong magnets' net moments 14% too large on average, and gave moments to 13 of 22 that have no magnetic order. Its competing phases and elements may have used any of our builds. Put on one zero, their energies agreed within 0.13 meV per atom in nine of ten, but about one magnetic run in fifty ended in another state."}, "notes": ["The moments are spins alone, and a site's is that within a sphere whose radius is about 0.4 of its atom's shortest bond.", "A label such as As1 counts that element's sites, in the structure's order.", "Plain r²SCAN's moments in the antiferromagnetic metals that we tested were about right where the measured ones are large, but 1 to 2 μB too high where those are about 2 μB or less. Plain r²SCAN also gives moments, small or large, to many metals that have no magnetic order."], "caution": "Some of these results are doubtful; see the notes after them.", "values": {"magnetic_order": "antiferromagnetic", "kind_of_order_is_decided_in_this_method": true, "net_moment_μB_per_formula_unit": 0.0, "site_moments_μB": {"Nb": [0.13, -0.13], "Mn": [3.38, -3.38], "As1": [0.05, -0.05]}, "list_of_orders": [{"order": "the ground state's order (spins opposed in all of the Mn–Mn pairs at 3.02 Å and none at 4.96 Å)", "energy_meV_per_magnetic_atom": -83}, {"order": "spins opposed in all of the Mn–Mn pairs at 3.02 Å and half at 4.96 Å", "energy_meV_per_magnetic_atom": -81}, {"order": "spins opposed in all of the Mn–Mn pairs at 3.02 Å and all at 4.96 Å", "energy_meV_per_magnetic_atom": -42}, {"order": "spins opposed in half of the Mn–Mn pairs at 3.02 Å and half at 4.96 Å", "energy_meV_per_magnetic_atom": -25}, {"order": "parallel spins", "energy_meV_per_magnetic_atom": 0}]}, "structure": {"cell": {"a": 5.952, "b": 3.526, "c": 12.722}, "sites": [["Nb", "4c", -0.0099, 0.25, 0.1689], ["Mn", "4c", 0.0125, 0.25, 0.4083], ["As", "4c", 0.1764, 0.25, 0.6976], ["As", "4c", 0.1996, 0.25, 0.9627]], "relaxed_in": "r²SCAN", "starting_structure": "a calculated one from the Alexandria database"}, "ground_state": {"method": "r²SCAN", "program": "dft", "energy_above_hull_meV_per_atom": 62}, "notes_on_the_results": {"notes": ["By their coarse meshes of k-points, the list's energies can be several meV off.", "Spins are opposed in all of the Mn–Mn pairs at 2.93 Å and in none at 3.53 Å. The spins form (001) layers 2.3 to 4.0 Å apart, two up and two down.", "This is the lowest state found from ten collinear starts. The list's distances and energies, per Mn, are from rougher runs with fewer k-points, on the structure relaxed from parallel spins. With the two compared states relaxed and with the full k-points, this state lies 103 meV per Mn below parallel spins. The list leaves out further states, from −10.2 up."]}}